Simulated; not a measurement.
{"material": "Co(0001) on Ta₂C(0001) (anti-CdI₂ structure)", "family": "metal films on ceramics with which they would react", "design": {"metal": "Co(0001)", "substrate": "Ta2C(0001)"}, "interface": "Co(0001) on Ta₂C(0001) (anti-CdI₂ structure)", "metal_structure": "hcp", "model": "A clean film on a clean face, at 0 K. It is strained to a common cell with at least six of its atoms to a layer, and never to a smaller one or a multiple of that, even where the two lattices match, so it usually meets the face at many different sites. The work of adhesion is the work to part them, or twice the metal's surface energy if that is less. The contact angle follows from it by the Young–Dupré equation.", "method": "r²SCAN+rVV10 with PAW at 450 eV, in the DFT code. The learned potential PET-MAD searched for the face's reconstruction and the film's placing, and DFT relaxed the lowest that it found, with the ceramic's lower half held and the film's outer layers rigid. There is no dipole correction. Each material's crystal and surface energy, and an insulator's band edges, were calculated once beforehand, and aren't among this design's timed runs.", "check_against_measurements": {"summary": "This method failed its check. On 45 pairs that would react, changes in the work of adhesion were 1.3 J/m² from those of liquid drops, mostly read at second hand, where 0.45 was allowed and predicting none gives 0.94. Under half of the large changes had the right sign. The drops' works were divided by 0.78, for temperature. A real drop lies on the products of its reaction, while this film lies on the unreacted crystal. The angle was not scored, and the height and any barrier are unchecked.", "properties": {}}, "known_limit": "The work to part is the strained film's, while the metal's surface energy is the unstrained one. The contact angle, the cap on the work of adhesion and any interface energy therefore mix the two, and may be biased where the strain changes the film's area by over 5%, as it does in this cell. The size of that bias wasn't calculated.", "warnings": ["The pair was screened for reactions by a potential with no spin, which can miss this metal's."], "work_of_adhesion_J_per_m2": 5.1, "work_to_part_J_per_m2": 5.36, "work_to_part_before_sides_relax_J_per_m2": 5.55, "work_to_part_by_PET_MAD_J_per_m2": 5.97, "given_back_as_sides_relax_J_per_m2": {"film": 0.15, "ceramic": 0.05}, "contact_angle_degrees": 0, "metal_surface_energy_J_per_m2": 2.55, "ceramic_surface_energy_mean_of_both_faces_J_per_m2": 3.41, "first_layer_above_highest_ceramic_atom_angstrom": 2.23, "first_layer_to_nearest_ceramic_atom": {"Co–Ta": {"least_angstrom": 2.48, "mean_angstrom": 2.56, "film_atoms": 12, "film_atoms_near_the_least": 12, "near_means_within_angstrom": 0.35}, "Co–C": {"least_angstrom": 3.5, "mean_angstrom": 3.68, "film_atoms": 12, "film_atoms_near_the_least": 9, "near_means_within_angstrom": 0.35}}, "in_the_top_angstrom_of_a_cell_of_the_bare_face": "1 Ta", "area_angstrom2": 58.4, "film_principal_strains": [-0.0384, -0.0384], "angle_as_laid_between_film_shortest_in_plane_bond_and_face_shortest_repeat_degrees": 10.9, "k_mesh": [4, 4, 1], "crystals": ["Ta₂C is indexed in P-3m1, with a = 3.103 Å, c = 4.933 Å, as DFT relaxed it. It started from the Crystallography Open Database's entry 8101059, which PET-MAD relaxed first."], "structure_relaxed_by_PET_MAD": {"cell_angstrom": [[1.551, -8.061, 0.0], [7.757, -2.687, 0.0], [0.0, 0.0, 26.555]], "elements": ["Ta", "Ta", "Ta", "Ta", "Ta", "Ta", "Ta", "C", "C", "C", "C", "C", "C", "C", "Ta", "Ta", "Ta", "Ta", "Ta", "Ta", "Ta", "Ta", "Ta", "Ta", "Ta", "Ta", "Ta", "Ta", "C", "C", "C", "C", "C", "C", "C", "Ta", "Ta", "Ta", "Ta", "Ta", "Ta", "Ta", "Co", "Co", "Co", "Co", "Co", "Co", "Co", "Co", "Co", "Co", "Co", "Co", "Co", "Co", "Co", "Co", "Co", "Co", "Co", "Co", "Co", "Co", "Co", "Co", "Co", "Co", "Co", "Co", "Co", "Co", "Co", "Co", "Co", "Co", "Co", "Co", "Co", "Co", "Co", "Co", "Co", "Co", "Co", "Co", "Co", "Co", "Co", "Co"], "positions_angstrom": [[6.207, -7.166, 5.5], [3.104, -7.166, 5.5], [4.656, -4.479, 5.5], [1.553, -4.479, 5.5], [3.104, -1.792, 5.5], [7.758, -4.479, 5.5], [7.758, -9.854, 5.5], [7.758, -8.062, 6.71], [4.655, -8.062, 6.71], [6.206, -5.375, 6.71], [3.104, -5.375, 6.71], [4.655, -2.688, 6.71], [1.552, -2.688, 6.71], [0.001, -0.0, 6.71], [4.654, -6.27, 7.956], [1.551, -6.27, 7.956], [3.103, -3.583, 7.956], [7.757, -6.27, 7.956], [1.551, -0.896, 7.956], [6.206, -3.583, 7.956], [6.206, -8.957, 7.956], [6.206, -7.166, 10.39], [3.11, -7.161, 10.421], [4.657, -4.482, 10.388], [1.567, -4.478, 10.39], [3.104, -1.779, 10.386], [7.763, -4.466, 10.389], [7.774, -9.849, 10.387], [7.766, -8.058, 11.622], [4.646, -8.071, 11.672], [6.215, -5.37, 11.621], [3.132, -5.378, 11.675], [4.664, -2.684, 11.628], [1.562, -2.683, 11.622], [9.315, -10.723, 11.672], [4.722, -6.277, 12.93], [1.541, -6.213, 12.932], [3.112, -3.559, 12.883], [7.768, -6.266, 12.87], [1.523, -0.934, 12.928], [6.203, -3.589, 12.882], [6.232, -8.961, 12.881], [4.883, -4.034, 14.961], [6.465, -5.778, 14.992], [8.85, -5.352, 14.992], [5.693, -8.004, 15.094], [8.033, -7.63, 14.999], [10.344, -7.191, 15.102], [7.311, -9.872, 14.954], [9.612, -9.42, 15.258], [4.127, -6.251, 15.257], [8.865, -11.627, 15.094], [11.166, -11.147, 15.248], [4.947, -10.229, 14.956], [3.896, -4.881, 17.096], [5.475, -6.683, 17.099], [7.784, -6.252, 17.025], [4.712, -8.946, 17.091], [7.011, -8.497, 17.038], [9.312, -8.039, 17.102], [6.233, -10.731, 16.98], [8.54, -10.308, 17.094], [10.889, -9.837, 17.175], [6.229, -4.461, 17.04], [10.119, -12.098, 17.096], [10.114, -5.801, 17.04], [4.942, -4.014, 19.052], [6.494, -5.806, 19.052], [8.821, -5.358, 19.052], [5.718, -8.045, 19.052], [8.045, -7.597, 19.052], [10.372, -7.149, 19.052], [7.269, -9.836, 19.052], [9.597, -9.389, 19.052], [4.167, -6.254, 19.052], [8.821, -11.628, 19.052], [11.148, -11.18, 19.052], [4.942, -10.284, 19.052], [3.908, -4.91, 21.055], [5.459, -6.702, 21.055], [7.786, -6.254, 21.055], [4.684, -8.941, 21.055], [7.011, -8.493, 21.055], [9.338, -8.045, 21.055], [6.235, -10.732, 21.055], [8.562, -10.284, 21.055], [10.889, -9.836, 21.055], [6.235, -4.462, 21.055], [10.114, -12.076, 21.055], [10.114, -5.806, 21.055]]}, "structure_relaxed_by_DFT": {"cell_angstrom": [[1.551, -8.061, 0.0], [7.757, -2.687, 0.0], [0.0, 0.0, 26.555]], "elements": ["Ta", "Ta", "Ta", "Ta", "Ta", "Ta", "Ta", "C", "C", "C", "C", "C", "C", "C", "Ta", "Ta", "Ta", "Ta", "Ta", "Ta", "Ta", "Ta", "Ta", "Ta", "Ta", "Ta", "Ta", "Ta", "C", "C", "C", "C", "C", "C", "C", "Ta", "Ta", "Ta", "Ta", "Ta", "Ta", "Ta", "Co", "Co", "Co", "Co", "Co", "Co", "Co", "Co", "Co", "Co", "Co", "Co", "Co", "Co", "Co", "Co", "Co", "Co", "Co", "Co", "Co", "Co", "Co", "Co", "Co", "Co", "Co", "Co", "Co", "Co", "Co", "Co", "Co", "Co", "Co", "Co", "Co", "Co", "Co", "Co", "Co", "Co", "Co", "Co", "Co", "Co", "Co", "Co"], "positions_angstrom": [[6.207, -7.166, 5.5], [3.104, -7.166, 5.5], [4.656, -4.479, 5.5], [1.553, -4.479, 5.5], [3.104, -1.792, 5.5], [7.758, -4.479, 5.5], [7.758, -9.854, 5.5], [7.758, -8.062, 6.71], [4.655, -8.062, 6.71], [6.206, -5.375, 6.71], [3.104, -5.375, 6.71], [4.655, -2.688, 6.71], [1.552, -2.688, 6.71], [0.001, -0.0, 6.71], [4.654, -6.27, 7.956], [1.551, -6.27, 7.956], [3.103, -3.583, 7.956], [7.757, -6.27, 7.956], [1.551, -0.896, 7.956], [6.206, -3.583, 7.956], [6.206, -8.957, 7.956], [6.202, -7.169, 10.414], [3.103, -7.165, 10.444], [4.65, -4.488, 10.409], [1.556, -4.481, 10.414], [3.098, -1.785, 10.407], [7.755, -4.475, 10.412], [7.765, -9.852, 10.406], [7.754, -8.064, 11.635], [4.646, -8.064, 11.676], [6.205, -5.373, 11.636], [3.109, -5.381, 11.679], [4.655, -2.688, 11.623], [1.554, -2.69, 11.633], [9.311, -10.74, 11.672], [4.694, -6.258, 12.935], [1.516, -6.246, 12.93], [3.114, -3.568, 12.886], [7.757, -6.27, 12.886], [1.543, -0.939, 12.925], [6.192, -3.581, 12.884], [6.212, -8.973, 12.886], [4.871, -4.03, 15.075], [6.467, -5.77, 15.106], [8.855, -5.344, 15.1], [5.726, -7.96, 15.164], [8.041, -7.63, 15.105], [10.308, -7.185, 15.173], [7.324, -9.879, 15.07], [9.626, -9.449, 15.333], [4.106, -6.229, 15.346], [8.888, -11.658, 15.157], [11.203, -11.118, 15.318], [4.955, -10.212, 15.069], [3.907, -4.87, 17.238], [5.475, -6.688, 17.24], [7.79, -6.247, 17.134], [4.717, -8.947, 17.226], [7.018, -8.502, 17.165], [9.329, -8.035, 17.241], [6.238, -10.724, 17.123], [8.539, -10.297, 17.228], [10.894, -9.832, 17.346], [6.224, -4.45, 17.164], [10.119, -12.081, 17.229], [10.127, -5.788, 17.164], [4.945, -4.009, 19.302], [6.496, -5.8, 19.302], [8.824, -5.352, 19.302], [5.721, -8.039, 19.302], [8.048, -7.592, 19.302], [10.375, -7.144, 19.302], [7.272, -9.831, 19.302], [9.599, -9.383, 19.302], [4.169, -6.248, 19.302], [8.824, -11.622, 19.302], [11.151, -11.174, 19.302], [4.945, -10.279, 19.302], [3.911, -4.904, 21.305], [5.462, -6.696, 21.305], [7.789, -6.248, 21.305], [4.686, -8.935, 21.305], [7.013, -8.487, 21.305], [9.34, -8.039, 21.305], [6.238, -10.726, 21.305], [8.565, -10.279, 21.305], [10.892, -9.831, 21.305], [6.238, -4.456, 21.305], [10.116, -12.07, 21.305], [10.116, -5.8, 21.305]]}, "work_of_adhesion_is_capped": "The calculated work to part is larger than the metal's own work of cohesion, so the work of adhesion is the latter. The work to part is the interface's, and a margin of under about 0.1 J/m² doesn't settle which would break first.", "notes_on_the_results": {"warnings": ["By PET-MAD's energies of known phases, these two would react, by 0.18 eV an atom. This is their contact before any new phase has grown."]}, "run_times": ["search of a film's placings with PET-MAD (90 atoms): 46 s on 16 vCPUs (AMD EPYC).", "r²SCAN+rVV10 relaxation of a slab, 5 runs (42 to 90 atoms): 80 to 1,768 s each on 16 vCPUs (AMD EPYC, Intel Xeon)."]}